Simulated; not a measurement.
{"formula": "Rb2CdCl2F2", "space_group": "I4/mmm", "property": "lattice thermal conductivity", "of": {"temperature_K": 600}, "method": {"name": "the phonons' Boltzmann equation with three-phonon, four-phonon and isotope scattering, and wave-like tunnelling between branches, on forces from r²SCAN+rVV10", "program": "The DFT code, phono3py 4.13 and FourPhonon 1.3, with our own scripts for the force constants", "known_error": "In our tests near 300 K, some in PBEsol, crystals that were too anharmonic for this method or had imaginary modes came out at 0.3 to 4 times the measured value."}, "notes": ["The crystal is taken as perfectly ordered, and any mixing of its elements on one kind of site, as in a solid solution, would usually lower the conductivity, and greatly if their masses differ widely.", "Wavevectors q are in the reciprocal axes of the conventional cell.", "The remaining notes are on the crystal's structure and ground state.", "The gap of a halide in r²SCAN+rVV10 is typically 25 to 35% too narrow, by our tests."], "caution": "Some of these results are doubtful; see the notes after them.", "values": {"conductivity_W_per_m_K": null}, "structure": {"cell": {"a": 4.553, "c": 15.599}, "sites": [["Rb", "4e", 0, 0, 0.3742], ["Cd", "2a", 0, 0, 0], ["Cl", "4e", 0, 0, 0.1636], ["F", "4c", 0, 0.5, 0]], "relaxed_in": "r²SCAN+rVV10", "starting_structure": "a calculated one, made by putting other elements into a structure from the Materials Project or the Crystallography Open Database and relaxing it with the learned potential PET-OMat"}, "ground_state": {"method": "r²SCAN+rVV10", "program": "dft", "energy_above_hull_meV_per_atom": 0, "magnetic_order": "none"}, "notes_on_the_results": {"notes": ["The conductivity isn't settled, since in displacements as large as thermal motion's at 600 K the cubic forces are 41.3% of the harmonic ones, and we trust force constants of the lattice at rest only up to 30%. The fitted force constants give no imaginary phonon.", "Its phonons' widths are on average 16.1% of their frequencies, counting none as over 100%, where we trust this perturbation theory only up to 8%. Without four-phonon scattering, whose calculated rates are unsure once they are so high, the mean width would be 8.7%. The solution itself came to 0.99 W/(m K), as a mean over directions. That and the figures below may be far off, and count as no values. In our tests, crystals that were too anharmonic mostly came out at 0.4 to 0.9 times their measured conductivities, but CuI at 4 times. The force constants were fitted to the forces in 98 randomly displaced supercells, with Born charges found by perturbation theory with r²SCAN.", "By direction, the solution came to 1.10 W/(m K) in the plane of a and b, and 0.78 along c.", "The heat capacity is 1.77 MJ/(m³ K). In displacements as large as classical thermal motion's, the cubic forces are 41% of the harmonic ones. The strongest bonds set that figure, which says little of a loosely held atom. Over all the modes, most of which carry little heat, the phonons' widths are on average 16.1% of their frequencies, and would be 8.7% without four-phonon scattering. Four-phonon collisions make 25% of the scattering of those that carry the heat.", "Half of the heat is carried by phonons below 35 cm⁻¹, and nine tenths below 99, in a spectrum that reaches 399. Half is carried by free paths of over 7.6 nm, in modes that hold 1.1% of the heat capacity. Half is carried by phonons that are faster than 2.1 km/s, and half by those that live longer than 3.4 ps. These medians follow whichever modes still carry the heat, so more scattering can raise them.", "By frequency, in steps of 20 cm⁻¹ from zero, the shares of the heat are 22, 33, 17, 13, 6, 2, 2 and 1%, with 5% above 160. By branch, counted from the lowest at each wavevector, the first 6 carry 29, 27, 20, 5, 2 and 4%, and the other 15 together 12%.", "These are the 8 modes with the largest shares of the heat on this mesh of 1,690 wavevectors, each with its number of equivalent wavevectors, its frequency, speed and lifetime, and their joint share: branch 3 at q = (1/13, 0, 1/5), ×8, 24 cm⁻¹, 3.6 km/s, 12 ps, 3.9%; branch 2 at q = (0, 0, 1/5), ×2, 6 cm⁻¹, 1.3 km/s, 400 ps, 3.5%; branch 1 at q = (0, 0, 1/5), ×2, 6 cm⁻¹, 1.3 km/s, 400 ps, 3.5%; branch 3 at q = (1/13, 0, 0), ×4, 23 cm⁻¹, 4.0 km/s, 13 ps, 3.2%; branch 1 at q = (1/13, 0, 0), ×4, 8 cm⁻¹, 1.4 km/s, 82 ps, 2.8%; branch 3 at q = (1/13, 1/13, 1/5), ×8, 35 cm⁻¹, 4.1 km/s, 4.6 ps, 1.7%; branch 1 at q = (1/13, 0, 1/5), ×8, 16 cm⁻¹, 2.7 km/s, 8.4 ps, 1.5%; branch 1 at q = (1/13, 0, 2/5), ×8, 18 cm⁻¹, 2.2 km/s, 15 ps, 1.4%. The modes nearest Γ also stand for the longer waves that the mesh misses, so their shares, and those of the lowest frequencies, depend on the mesh. The four-phonon rates are sampled at random, so the lifetime and share of a mode that is scattered mostly that way can be far off.", "It would be 32% higher without four-phonon scattering, the same with one isotope of each element, and the same by relaxation times, which treat every collision as resisting the flow. Tunnelling between modes gives 22% of it, or 0.21 W/(m K), which is left out of the shares of the heat above. Our own correction for the longest sound waves, which phono3py's mesh samples poorly, gives 8% of the conductivity. In grains of 100 nm, whose walls scatter every phonon, it is 0.85 W/(m K), or 86% as much. That includes 0.21 W/(m K) of tunnelling, which was calculated again with the walls' scattering added to the modes' widths. Of the heat in those grains, tunnelling aside, half is carried below 45 cm⁻¹ and nine tenths below 118, and the lowest three branches carry 72%. With tunnelling, the conductivity within such a grain is 0.99 W/(m K) along a, 0.99 along b and 0.58 along c. Tunnelling isn't calculated again for the mean values without four-phonon scattering and with one isotope of each element, but is held at 0.21 W/(m K).", "By the fitted force constants, the lowest optical mode at Γ is 57 cm⁻¹, moving the atoms mostly perpendicular to c, with 76% of its kinetic energy on Rb and 24% on Cl; and the lowest mode of the waves that double the cell, at the zone-boundary point q = (0, 0, 1), is 19 cm⁻¹, moving the atoms mostly perpendicular to c, with 43% of its kinetic energy on Rb, 30% on Cd, 17% on Cl and 11% on F. Under 40 cm⁻¹ the fit can be off by tens of cm⁻¹, and can hide a weak instability. A mode can be low because its atoms are heavy, so these shares needn't show which atom is held most loosely.", "At 600 K its phonons are strongly damped. Heat then also shifts their frequencies, which is left out, and can change the value by a third or more.", "A separate calculation of its harmonic spectrum, by frozen waves, found no imaginary mode at its own wavevectors."]}, "run_times": {"this_property": ["Drawing of randomly displaced supercells: 1 s on 4 vCPUs (AMD EPYC).", "r²SCAN+rVV10 single point, 80 runs: from 8 s (28 atoms, 4 k-points) to 24 s (35 atoms, 6 k-points) on 4 vCPUs, summing to 20 min.", "r²SCAN+rVV10 single point, 22 runs (35 atoms): from 6 s to 23 s (both of those: 2×2×2 k-mesh) on 16 vCPUs, summing to 3.2 min.", "r²SCAN DFPT permittivity and Born charges with their ground state (7 atoms, 75 k-points, further k-points of its own for the field's response): 15 s on 4 vCPUs (AMD EPYC).", "phono3py and FourPhonon, phonon Boltzmann transport with three-phonon scattering and randomly sampled four-phonon processes, after a fit of force constants to given forces (7 atoms, 1,690 three-phonon q-points): 3.3 min on 16 vCPUs (AMD EPYC).", "Together these used 3.1 vCPU-hours."]}}